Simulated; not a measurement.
{"formula": "ZnSiP2", "space_group": "I-42d", "property": "the elastic constants, and the bulk, shear and Young's moduli", "method": {"name": "small strains, starting from the crystal as relaxed in MS2", "program": "VASP 6.6.1", "run_in": "MS2", "as_run": ["VASP strained the relaxed crystal, in MS2."], "in_general": "The cell is strained slightly along each independent direction, its atoms are relaxed, and the elastic constants are read from the stresses, in the ground state's own method and magnetic order. The moduli are Hill's means for a dense polycrystal at 0 K. They say how a perfect crystal gives at first, and nothing of when it yields or breaks. Our DFT code, VASP or ABINIT gives the forces and stresses, and our own scripts fit the constants to them. Outside our DFT code they also relax the atoms, and they correct VASP's stress for its cutoff."}, "notes": ["VASP strained the relaxed crystal, in MS2."], "structure": {"cell": {"a": 5.367, "c": 10.437}, "sites": [["Zn", "4a", 0, 0, 0], ["Si", "4b", 0, 0, 0.5], ["P", "8d", 0.268, 0.25, 0.125]], "relaxed_in": "MS2", "starting_structure": "a calculated one from the Open Quantum Materials Database"}, "values": {"bulk_modulus_in_GPa": 98, "shear_modulus_in_GPa": 60, "Young's_modulus_in_GPa": 149}, "notes_on_the_results": {"notes": ["Elastic constants in GPa (atoms relaxed under strains of about 1%, x along a and y in the plane of a and b): C₁₁ = 152, C₁₂ = 66.8, C₁₃ = 72.0, C₃₃ = 152, C₄₄ = 77.8, C₆₆ = 76.1.", "A polycrystal, by Hill's mean: bulk modulus 97.6 GPa, shear modulus 59.9 GPa, Young's modulus 149 GPa, Poisson's ratio 0.25."]}, "run_times": {"this_calculation": ["The learned potential PET-OMat, finite-difference Hessian to precondition DFT's relaxation, 4 runs (8 atoms): 13 to 14 s each on 4 vCPUs (AMD EPYC), summing to 55 s.", "VASP, MS2 relaxation in a fixed cell for the elastic constants, 4 runs (8 atoms, 147 k-points, 3 steps): 3.4 to 16 min each on 16 vCPUs, summing to 31 min.", "Together these used 8.4 vCPU-hours."]}}